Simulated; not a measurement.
{"subject": "A step of wet etching: the Si–Si bond of SiH₂(OH)–SiH₂OH, attacked in water by HF, with 3 further water molecules", "context": "The cluster is a free molecule that stands for one site of silicon, with no lattice to hold it. The etchant is met in dilute HF. Clusters and etchants are crossed systematically, so this needn't be a workable etch, and one step's rate isn't a film's etch rate.", "cluster_smiles": "O[SiH2:1][SiH2:2]O", "etchant_smiles": "[FH:3]", "numbered_atoms": "1 is the centre, 2 leaves it, and 3 or an atom like it attacks. Protons on N, O, S and halogens are free to move, so the names are of the starting forms.", "total_charge": 0, "method": {"search": "A learned potential (OrbMol-v2), with a correction for the solvent that we fitted to DFT, searched at random for the complexes, intermediates and saddles, with protons passing directly or by way of the other molecules. It kept only paths on which the named etchant breaks the named bond, though a water may bind the centre too, and which leave the cluster's other bonds whole. So an attack by another of the molecules, on another bond or on a capping group may be faster. Most of that search ran on a quicker network that we taught to copy the potential, which then refined the lowest. All structures are closed shells, so no path by way of radicals, or of the solid's own electrons and holes, was searched.", "structures_and_vibrations": "B3LYP-D4 in PySCF, in a C-PCM continuum of water with SMD's radii (but at least 2 Å for metals), then converged the lowest candidates, followed each saddle downhill to both its ends by relaxations in short steps, and gave the vibrations, by differences of its forces. Its basis is def2-SVP on H to F, and def2-TZVP on heavier atoms without the main groups' f functions, with diffuse functions on N, chalcogens and halogens. Every structure, vibration and energy here is from DFT or beyond. ", "energies": "Final energies are single points by PySCF, in the def2-TZVPD basis with density fitting, in SMD's continuum of water at 25 °C, with SMD18's radii for Br and I and at least 2 Å for each metal. Elements past Kr have def2's scalar-relativistic core potentials, and there is no other relativity, no spin–orbit coupling and no counterpoise correction. The second continuum is C-PCM, with 1.2 times the van der Waals radii (1.32 Å for H, and at least 2.4 Å for metals) and no surface tensions. The values in a vacuum are on the same structures. There most ions with two or more negative charges don't bind their last electrons, which only the basis holds in. CCSD(T) is a composite estimate of its basis limit in a vacuum, with ωB97M-V's solvation energy added: Hartree–Fock in quadruple zeta, MP2's correlation extrapolated from triple and quadruple zeta (both by PySCF), and Psi4's DLPNO-CCSD(T) less its local MP2 in triple zeta, with its normal cut-offs, but for a tight one on pairs and looser ones on triples. The bases are jun-cc-pV(n+d)Z for H, B to F and Al to Cl, cc-pwCVnZ for the d block, and aug-cc-pwCVnZ less its highest diffuse shell for the heavier p block, with core potentials from Cu on. The d block's outer cores and the heavier p block's d shells are correlated, and other cores are frozen. On 14 small reactions of ours, the local approximation was 0.014 eV (0.6% of their mean size) from canonical CCSD(T) on average, and at most 0.04 eV (3%), and bound every complex a little too weakly.", "charges_and_bond_orders": "Charges, Wiberg's bond orders (both in intrinsic atomic orbitals) and frontier levels are ωB97M-V's in SMD. Atoms are numbered by their lines in that point's own structure, and angles are in degrees.", "free_energies": "A free energy adds to each method's energy the zero-point and thermal terms of a rigid rotor and harmonic oscillator, with Grimme's free-rotor entropy for soft modes, at 1 mol/L. Each state is the lowest arrangement that was found for it, with no symmetry number or entropy of conformers, so values are for one bond. Changes of conformer and of hydrogen bonds, the moves of protons away from an intermediate's centre or within the reactants' and products' complexes, and a metal's uptake of water are all taken to be fast.", "barriers_and_rates": "The barrier is the largest rise in free energy along the path, from the separate reactants, their complex, or any intermediate that is reached before that rise's top. B3LYP-D4, with estimated thermal terms, judges which minima off the path are so reached. But where such a minimum seemed deep enough to raise the barrier, and its way in lay within about 30 kJ/mol of that top, ωB97M-V at 25 °C settles it for all methods. Every method's barrier is along the path that is lowest by ωB97M-V, which needn't be its own lowest. Rates are Eyring's, with no tunnelling or recrossing. The continuum is that of pure water at 25 °C at every temperature, which is a rough stand-in for a hot or concentrated bath, and its own entropy is counted in the energy. Bringing molecules together costs a gas's entropy here, so a barrier from the separate reactants probably grows too fast with temperature, by roughly 15 kJ/mol in 100 K, and these rates give no reliable activation energy."}, "known_errors": "These calculations missed their check against measurements, in every method. On 31 measured rates of molecules in water, ωB97M-V's barriers are 13 kJ/mol (17%) off on average, which is over a hundredfold in rate. It orders 49 of 53 clearly different pairs of molecules' rates rightly, but its differences are about as far off as the measured ones are large. Against 19 etch rates of Si, Ge and their compounds, each taken as one site's barrier, it's 27 kJ/mol (30%) off, and orders only 16 of 21 clear pairs rightly, so it doesn't predict selectivities. Its 22 activation energies are 30 kJ/mol (51%) too low on average. No molecule tested an oxidation, fluoride's attack on Si, or any bond of Si or Ge but Si–O, and nothing tested HfO₂, ZrO₂, a low-k film or any III–V compound but AlN. For Si–Si and Si–H bonds, ωB97M-V's barriers are 4 kJ/mol (5%) off on average against five etch rates of silicon, in baths with no oxidant. In our own tests, three new searches in place of the one, with an earlier and less thorough way of following them up, moved 102 barriers by 4 kJ/mol (6%) on average, 13 of them by over 10, and by at most 26. Converging and vibrating the structures again in a triple-zeta basis on every atom moved 21 smaller cases' barriers by 1.2 kJ/mol (1.4%) on average, and by at most 4. The forces leave out the grid's response. Adding it, on a finer grid, moved 34 structures' free energies by 0.3 kJ/mol on average (0.4% of a typical barrier), and by at most 3.", "separate_reactants": {"about": "The zero of every level is the cluster alone at 1 mol/L, and the etchant together with its waters at 1 mol/L, each in the continuum.", "cluster": {"centre": "Si2", "centre's_charge": 0.86, "centre's_neighbours": [{"atoms": "Si2–Si3", "group": "SiH₂(O), which leaves", "length_ang": 2.352, "bond_order": 0.94, "charge": 0.82}, {"atoms": "Si2–O1", "group": "OH", "length_ang": 1.669, "bond_order": 0.75, "charge": -0.91, "hydrogen_bonds_accepted": 0, "angle_from_the_leaving_atom": 112}, {"atoms": "Si2–H6", "group": "H", "length_ang": 1.483, "bond_order": 0.93, "charge": -0.15, "angle_from_the_leaving_atom": 111}, {"atoms": "Si2–H7", "group": "H", "length_ang": 1.49, "bond_order": 0.9, "charge": -0.18, "angle_from_the_leaving_atom": 109}], "highest_filled_eV": -9.761, "lowest_empty_eV": 0.737}, "etchant_with_its_waters": {"molecules": "HF + 3 H₂O", "highest_filled_eV": -11.694}}, "mechanism": "associative: the centre takes a new group, and the bond breaks afterwards", "lowest_path_found": [{"point": "the reactants' complex", "molecules": "Si₂H₆O₂ + F⁻ + H₃O⁺ + 2 H₂O", "free_energy_at_25_C_kJ_per_mol": {"ωB97M-V": 19.5, "PBE0-D3(BJ)": 9.9, "r²SCAN-D4": 6.1, "LC-ωPBE-D3(BJ)": 17.0, "CCSD(T)": 25.7, "ωB97M-V in C-PCM": 24.0}, "energy_without_thermal_terms_by_ωB97M-V_kJ_per_mol": -36.7, "centre": "Si2", "centre's_charge": 0.81, "centre's_neighbours": [{"atoms": "Si2–Si3", "group": "SiH₂(O), which leaves", "length_ang": 2.36, "bond_order": 0.92, "charge": 0.82}, {"atoms": "Si2–O1", "group": "OH", "length_ang": 1.669, "bond_order": 0.74, "charge": -0.9, "hydrogen_bonds_accepted": 1, "angle_from_the_leaving_atom": 112}, {"atoms": "Si2–H10", "group": "H", "length_ang": 1.486, "bond_order": 0.93, "charge": -0.16, "angle_from_the_leaving_atom": 110}, {"atoms": "Si2–H11", "group": "H", "length_ang": 1.49, "bond_order": 0.91, "charge": -0.17, "angle_from_the_leaving_atom": 111}]}, {"point": "saddle 1", "what": "Between the two ends of its descents, Si2–F5 forms.", "unstable_mode_per_cm": "132i", "that_mode_mostly_changes": ["Si2–F5"], "free_energy_at_25_C_kJ_per_mol": {"ωB97M-V": 53.2, "PBE0-D3(BJ)": 52.2, "r²SCAN-D4": 44.8, "LC-ωPBE-D3(BJ)": 57.2, "CCSD(T)": 64.0, "ωB97M-V in C-PCM": 59.4}, "energy_without_thermal_terms_by_ωB97M-V_kJ_per_mol": -13.9, "centre": "Si2", "centre's_charge": 0.88, "centre's_neighbours": [{"atoms": "Si2–Si3", "group": "SiH₂(O), which leaves", "length_ang": 2.342, "bond_order": 0.94, "charge": 0.79}, {"atoms": "Si2–O1", "group": "OH", "length_ang": 1.702, "bond_order": 0.68, "charge": -0.87, "hydrogen_bonds_accepted": 1, "angle_from_the_leaving_atom": 120}, {"atoms": "Si2–F5", "group": "F", "length_ang": 2.103, "bond_order": 0.21, "charge": -0.65, "hydrogen_bonds_accepted": 1, "angle_from_the_leaving_atom": 83}, {"atoms": "Si2–H10", "group": "H", "length_ang": 1.527, "bond_order": 0.82, "charge": -0.25, "angle_from_the_leaving_atom": 97}, {"atoms": "Si2–H11", "group": "H", "length_ang": 1.484, "bond_order": 0.89, "charge": -0.19, "angle_from_the_leaving_atom": 118}]}, {"point": "intermediate 1", "what": "an adduct", "molecules": "Si₂H₆O₂F⁻ + H₃O⁺ + 2 H₂O", "free_energy_at_25_C_kJ_per_mol": {"ωB97M-V": 48.3, "PBE0-D3(BJ)": 45.1, "r²SCAN-D4": 38.7, "LC-ωPBE-D3(BJ)": 52.2, "CCSD(T)": 58.2, "ωB97M-V in C-PCM": 53.6}, "energy_without_thermal_terms_by_ωB97M-V_kJ_per_mol": -19.6, "centre": "Si2", "centre's_charge": 0.92, "centre's_neighbours": [{"atoms": "Si2–Si3", "group": "SiH₂(O), which leaves", "length_ang": 2.338, "bond_order": 0.92, "charge": 0.75}, {"atoms": "Si2–O1", "group": "OH", "length_ang": 1.716, "bond_order": 0.66, "charge": -0.88, "hydrogen_bonds_accepted": 1, "angle_from_the_leaving_atom": 122}, {"atoms": "Si2–F5", "group": "F", "length_ang": 1.858, "bond_order": 0.32, "charge": -0.64, "hydrogen_bonds_accepted": 1, "angle_from_the_leaving_atom": 93}, {"atoms": "Si2–H10", "group": "H", "length_ang": 1.491, "bond_order": 0.88, "charge": -0.2, "angle_from_the_leaving_atom": 119}, {"atoms": "Si2–H11", "group": "H", "length_ang": 1.56, "bond_order": 0.76, "charge": -0.29, "angle_from_the_leaving_atom": 87}]}, {"point": "saddle 2", "what": "Between the two ends of its descents, Si2–Si3 breaks.", "unstable_mode_per_cm": "72i", "that_mode_mostly_changes": ["Si2–Si3"], "free_energy_at_25_C_kJ_per_mol": {"ωB97M-V": 63.4, "PBE0-D3(BJ)": 74.8, "r²SCAN-D4": 74.7, "LC-ωPBE-D3(BJ)": 86.2, "CCSD(T)": 73.4, "ωB97M-V in C-PCM": 62.5}, "energy_without_thermal_terms_by_ωB97M-V_kJ_per_mol": 15.5, "centre": "Si2", "centre's_charge": 1.41, "centre's_neighbours": [{"atoms": "Si2–Si3", "group": "SiH₂(O), which leaves", "length_ang": 3.412, "bond_order": 0.14, "charge": 0.17}, {"atoms": "Si2–O1", "group": "OH", "length_ang": 1.656, "bond_order": 0.72, "charge": -0.9, "hydrogen_bonds_accepted": 1, "angle_from_the_leaving_atom": 75}, {"atoms": "Si2–F5", "group": "F", "length_ang": 1.631, "bond_order": 0.6, "charge": -0.6, "hydrogen_bonds_accepted": 0, "angle_from_the_leaving_atom": 174}, {"atoms": "Si2–H10", "group": "H", "length_ang": 1.473, "bond_order": 0.87, "charge": -0.2, "angle_from_the_leaving_atom": 73}, {"atoms": "Si2–H11", "group": "H", "length_ang": 1.472, "bond_order": 0.88, "charge": -0.19, "angle_from_the_leaving_atom": 81}], "other_imaginary_modes_counted_as_real_per_cm": ["43i"]}, {"point": "intermediate 2", "what": "an intermediate with the bond broken and a new group on the centre", "molecules": "SiH₃OF + SiH₄O + 3 H₂O", "free_energy_at_25_C_kJ_per_mol": {"ωB97M-V": 49.4, "PBE0-D3(BJ)": 57.9, "r²SCAN-D4": 54.5, "LC-ωPBE-D3(BJ)": 70.8, "CCSD(T)": 58.5, "ωB97M-V in C-PCM": 47.5}, "energy_without_thermal_terms_by_ωB97M-V_kJ_per_mol": 6.0, "centre": "Si2", "centre's_charge": 1.44, "centre's_neighbours": [{"atoms": "Si2–Si3", "group": "SiH₂(O), which leaves", "length_ang": 4.225, "bond_order": 0, "charge": 0.23}, {"atoms": "Si2–O1", "group": "OH", "length_ang": 1.629, "bond_order": 0.81, "charge": -0.91, "hydrogen_bonds_accepted": 1, "angle_from_the_leaving_atom": 42}, {"atoms": "Si2–F5", "group": "F", "length_ang": 1.629, "bond_order": 0.6, "charge": -0.6, "hydrogen_bonds_accepted": 0, "angle_from_the_leaving_atom": 97}, {"atoms": "Si2–H10", "group": "H", "length_ang": 1.473, "bond_order": 0.89, "charge": -0.19, "angle_from_the_leaving_atom": 149}, {"atoms": "Si2–H11", "group": "H", "length_ang": 1.476, "bond_order": 0.88, "charge": -0.2, "angle_from_the_leaving_atom": 78}]}, {"point": "saddle 3", "what": "Between the two ends of its descents, H9 moves from O1 to Si3, H14 moves from O4 to O8, H17 moves from O6 to O1 and H21 moves from O8 to O6.", "unstable_mode_per_cm": "972i", "that_mode_mostly_changes": ["O1–H9", "Si3–H9"], "free_energy_at_25_C_kJ_per_mol": {"ωB97M-V": 63.5, "PBE0-D3(BJ)": 65.6, "r²SCAN-D4": 55.1, "LC-ωPBE-D3(BJ)": 81.8, "CCSD(T)": 73.8, "ωB97M-V in C-PCM": 64.0}, "energy_without_thermal_terms_by_ωB97M-V_kJ_per_mol": 19.0, "centre": "Si2", "centre's_charge": 1.41, "centre's_neighbours": [{"atoms": "Si2–Si3", "group": "SiH₂(O), which leaves", "length_ang": 4.042, "bond_order": 0, "charge": 0.4}, {"atoms": "Si2–O1", "group": "OH", "length_ang": 1.612, "bond_order": 0.88, "charge": -0.96, "hydrogen_bonds_accepted": 1, "angle_from_the_leaving_atom": 42}, {"atoms": "Si2–F5", "group": "F", "length_ang": 1.649, "bond_order": 0.57, "charge": -0.59, "hydrogen_bonds_accepted": 1, "angle_from_the_leaving_atom": 89}, {"atoms": "Si2–H10", "group": "H", "length_ang": 1.479, "bond_order": 0.87, "charge": -0.21, "angle_from_the_leaving_atom": 84}, {"atoms": "Si2–H11", "group": "H", "length_ang": 1.476, "bond_order": 0.89, "charge": -0.19, "angle_from_the_leaving_atom": 154}], "other_changing_bonds": [{"atoms": "O1–H9", "length_ang": 1.18, "bond_order": 0.43}, {"atoms": "Si3–H9", "length_ang": 1.873, "bond_order": 0.48}, {"atoms": "O4–H14", "length_ang": 1.036, "bond_order": 0.63}, {"atoms": "O8–H14", "length_ang": 1.513, "bond_order": 0.2}]}, {"point": "the products' complex", "molecules": "SiH₃OF + SiH₄O + 3 H₂O", "free_energy_at_25_C_kJ_per_mol": {"ωB97M-V": -117.5, "PBE0-D3(BJ)": -99.6, "r²SCAN-D4": -112.3, "LC-ωPBE-D3(BJ)": -102.0, "CCSD(T)": -116.9, "ωB97M-V in C-PCM": -125.9}, "energy_without_thermal_terms_by_ωB97M-V_kJ_per_mol": -161.3, "centre": "Si2", "centre's_charge": 1.45, "centre's_neighbours": [{"atoms": "Si2–Si3", "group": "SiH₃(O), which leaves", "length_ang": 4.526, "bond_order": 0, "charge": 1.04}, {"atoms": "Si2–O1", "group": "OH", "length_ang": 1.627, "bond_order": 0.81, "charge": -0.9, "hydrogen_bonds_accepted": 1}, {"atoms": "Si2–F5", "group": "F", "length_ang": 1.627, "bond_order": 0.6, "charge": -0.6, "hydrogen_bonds_accepted": 0}, {"atoms": "Si2–H10", "group": "H", "length_ang": 1.472, "bond_order": 0.89, "charge": -0.19}, {"atoms": "Si2–H11", "group": "H", "length_ang": 1.475, "bond_order": 0.88, "charge": -0.2}], "imaginary_modes_counted_as_real_per_cm": ["7i"]}], "barrier": {"at_25_C_kJ_per_mol": {"ωB97M-V": 63.5, "PBE0-D3(BJ)": 74.8, "r²SCAN-D4": 74.7, "LC-ωPBE-D3(BJ)": 86.2, "CCSD(T)": 73.8, "ωB97M-V in C-PCM": 64.0}, "range_over_the_methods_kJ_per_mol": 22.7, "that_range_as_percent_of_ωB97M-V's_barrier": 36, "by_ωB97M-V_it_runs": "from the separate reactants to saddle 3", "its_parts_by_ωB97M-V_kJ_per_mol": {"energy_in_a_vacuum": -6.4, "the_continuum": 25.4, "zero_point_energy": -3.4, "thermal_enthalpy": 0.1, "minus_T_times_entropy": 47.8}, "the_same_rise_by_the_structures'_B3LYP-D4_kJ_per_mol": 62.7}, "rates": [{"celsius": 25, "barrier_by_ωB97M-V_kJ_per_mol": 63.5, "log10_of_the_rate_per_second_with_1_mol_per_L_of_etchant": {"ωB97M-V": 1.7, "PBE0-D3(BJ)": -0.3, "r²SCAN-D4": -0.3, "LC-ωPBE-D3(BJ)": -2.3, "CCSD(T)": -0.1, "ωB97M-V in C-PCM": 1.6}, "log10_of_the_dilute_rate_constant_from_the_separate_reactants_by_ωB97M-V_L_per_mol_s": 1.7}, {"celsius": 80, "barrier_by_ωB97M-V_kJ_per_mol": 73.1, "log10_of_the_rate_per_second_with_1_mol_per_L_of_etchant": {"ωB97M-V": 2.1, "PBE0-D3(BJ)": 0.6, "r²SCAN-D4": 0.6, "LC-ωPBE-D3(BJ)": -1.1, "CCSD(T)": 0.5, "ωB97M-V in C-PCM": 2.0}}], "other_minima": [{"point": "intermediate 3", "what": "an adduct", "molecules": "Si₂H₇O₂F + 3 H₂O", "free_energy_at_25_C_kJ_per_mol": {"ωB97M-V": 1.9, "PBE0-D3(BJ)": 5.7, "r²SCAN-D4": 4.7, "LC-ωPBE-D3(BJ)": 6.3, "CCSD(T)": 6.7, "ωB97M-V in C-PCM": 0.4}, "energy_without_thermal_terms_by_ωB97M-V_kJ_per_mol": -60.7, "centre": "Si2", "centre's_charge": 0.86, "centre's_neighbours": [{"atoms": "Si2–Si3", "group": "SiH₂(O), which leaves", "length_ang": 2.355, "bond_order": 0.93, "charge": 0.79}, {"atoms": "Si2–O1", "group": "OH₂", "length_ang": 2.136, "bond_order": 0.29, "charge": -0.74, "hydrogen_bonds_accepted": 0, "angle_from_the_leaving_atom": 92}, {"atoms": "Si2–F5", "group": "F", "length_ang": 1.718, "bond_order": 0.47, "charge": -0.66, "hydrogen_bonds_accepted": 0, "angle_from_the_leaving_atom": 92}, {"atoms": "Si2–H10", "group": "H", "length_ang": 1.48, "bond_order": 0.91, "charge": -0.18, "angle_from_the_leaving_atom": 119}, {"atoms": "Si2–H11", "group": "H", "length_ang": 1.48, "bond_order": 0.91, "charge": -0.18, "angle_from_the_leaving_atom": 120}]}], "net_reaction": {"about": "That bond's reaction with the neutral reagent, between separate molecules in the continuum with no explicit water, each at 1 mol/L but for water, which is pure. Against eight measured equilibria, ωB97M-V's net reactions are 28 kJ/mol (109%) too favourable for the four in which HF replaces a borate's OH, and 6 (47%) off on average for the rest. Against the NBS tables (Wagman et al., J. Phys. Chem. Ref. Data 11, Suppl. 2, 1982), ωB97M-V in SMD hydrates a lone HF 14 kJ/mol (43%) too weakly, and a water 4 kJ/mol (16%) too strongly, which by itself makes the side with HF too high.", "smiles": "F + O[SiH2][SiH2]O >> O[SiH2]F + O[SiH3]", "free_energy_at_25_C_kJ_per_mol": {"ωB97M-V": -162.4, "PBE0-D3(BJ)": -139.7, "r²SCAN-D4": -157.0, "LC-ωPBE-D3(BJ)": -146.8, "CCSD(T)": -158.5, "ωB97M-V in C-PCM": -163.9}, "energy_without_thermal_terms_by_ωB97M-V_kJ_per_mol": -156.7}, "other_saddles_or_held_points": {"about": "These are the structures' own B3LYP-D4 energies, with no thermal terms, above the reactants' complex. None is on the paths above.", "list": [{"between": ["intermediate 3", "intermediate 1"], "is_a_saddle": true, "energy_kJ_per_mol": 54.2, "changing_bonds_ang": ["O–H 1.24", "O–H 1.18"]}, {"between": ["the reactants' complex", "intermediate 3"], "is_a_saddle": true, "energy_kJ_per_mol": 63.0, "changing_bonds_ang": ["O–H 1.53", "Si–F 2.06", "F–H 1.46", "O–H 1.03", "O–H 1.18", "O–H 1.03", "O–H 1.24"]}, {"between": ["intermediate 3", "intermediate 2"], "is_a_saddle": true, "energy_kJ_per_mol": 88.8, "changing_bonds_ang": ["Si–Si 3.17", "O–H 1.03", "O–H 1.51"]}, {"between": ["the reactants' complex", "intermediate 2"], "is_a_saddle": true, "energy_kJ_per_mol": 98.1, "changing_bonds_ang": ["Si–Si 3.02", "O–H 1.02", "O–H 1.55"]}]}, "starts_in_the_search": 8516, "series": ["SiH₂(OH) bound to a substituted Si, in which what changes is the group that leaves", "SiH₂(OH)–SiH₂OH with each etchant"], "structures_ang": {"the separate cluster": ["O 0.184 1.760 1.407", "Si 0.447 0.121 1.236", "Si -0.037 -0.640 -0.936", "O -1.644 -0.289 -1.219", "H 0.622 2.364 0.788", "H -0.447 -0.508 2.238", "H 1.857 -0.229 1.565", "H 0.211 -2.105 -1.042", "H 0.825 0.032 -1.949", "H -2.019 -0.505 -2.087"], "the reactants' complex": ["O -1.473 0.284 -1.139", "Si -1.917 -1.179 -0.468", "Si -0.249 -2.038 0.963", "O 0.076 -1.042 2.252", "F 1.178 1.275 1.589", "O 2.521 0.682 -0.254", "O -1.056 2.294 0.541", "O 0.993 0.376 -2.288", "H -1.372 1.057 -0.507", "H -2.133 -2.102 -1.612", "H -3.206 -1.027 0.264", "H 0.993 -2.294 0.176", "H -0.702 -3.328 1.547", "H 0.477 -0.160 2.055", "H 1.919 0.561 -1.079", "H 0.062 0.366 -1.947", "H 2.936 -0.179 -0.077", "H -1.726 2.374 1.236", "H -0.238 1.984 1.000", "H 1.877 0.968 0.646", "H 1.040 1.129 -2.898"], "saddle 1": ["O -1.120 -0.252 2.005", "Si 0.147 0.884 1.972", "Si 0.640 2.036 -0.007", "O 1.782 1.230 -0.953", "F 1.165 -0.687 1.014", "O -2.181 -1.581 -0.113", "O 0.238 -1.962 -0.857", "O 0.816 -0.469 -2.896", "H -1.880 0.076 2.509", "H -0.615 2.011 2.666", "H 1.247 0.698 2.950", "H 1.171 3.397 0.294", "H -0.562 2.230 -0.866", "H 2.141 0.458 -0.479", "H 0.670 -1.439 -0.060", "H -2.643 -2.369 0.211", "H -1.871 -1.099 0.698", "H 0.425 -1.420 -1.702", "H -0.766 -1.902 -0.667", "H 0.034 -0.124 -3.355", "H 1.162 0.284 -2.362"], "intermediate 1": ["O 2.148 0.119 1.024", "Si 1.124 -1.246 1.205", "Si -1.200 -1.039 1.358", "O -2.178 -1.199 -0.017", "F 1.094 -1.292 -0.651", "O -2.121 0.756 -1.903", "O 1.625 2.252 -0.543", "O 0.419 0.649 -2.109", "H 2.454 0.446 1.883", "H 1.724 -2.609 1.154", "H 1.145 -1.140 2.761", "H -1.570 0.313 1.862", "H -1.676 -2.022 2.379", "H -2.073 -2.013 -0.534", "H -2.447 1.593 -1.536", "H -0.608 0.748 -2.048", "H -2.253 0.081 -1.189", "H 1.045 2.862 -0.062", "H 1.839 1.522 0.100", "H 0.663 -0.186 -1.584", "H 0.847 1.405 -1.551"], "saddle 2": ["O 0.369 0.100 -2.686", "Si -0.432 1.534 -2.476", "Si 1.364 1.075 0.388", "O 0.109 0.208 1.422", "F -1.359 1.594 -3.816", "O 0.358 0.227 4.022", "O -1.002 -2.267 -2.042", "O -0.803 -2.068 0.657", "H 1.005 0.011 -1.938", "H -1.384 1.537 -1.351", "H 0.437 2.721 -2.543", "H 2.582 0.702 1.222", "H 1.135 2.430 1.036", "H -0.236 -0.703 1.109", "H 1.294 0.275 4.277", "H 0.197 0.211 2.428", "H -0.045 1.018 4.414", "H -1.920 -2.203 -2.347", "H -0.564 -1.454 -2.378", "H -0.220 -2.792 0.933", "H -0.883 -2.155 -0.331"], "intermediate 2": ["O -0.156 0.880 -2.251", "Si 0.997 1.264 -3.335", "Si 0.486 1.333 0.858", "O 0.252 -0.305 1.648", "F 2.120 0.084 -3.384", "O 0.365 -0.525 4.243", "O -1.492 -1.537 -2.021", "O -1.522 -1.862 0.662", "H 0.036 1.074 -1.250", "H 0.396 1.309 -4.679", "H 1.729 2.489 -2.959", "H 1.866 1.570 1.436", "H -0.285 2.160 1.872", "H 0.293 -0.394 2.655", "H 1.283 -0.593 4.552", "H -0.473 -0.924 1.269", "H 0.014 0.266 4.683", "H -1.008 -0.692 -2.176", "H -0.953 -2.218 -2.452", "H -2.415 -1.619 0.956", "H -1.532 -1.760 -0.329"], "saddle 3": ["O 1.185 1.498 -0.197", "Si 2.054 1.091 -1.493", "Si 0.708 -0.655 1.895", "O -0.689 -1.513 1.079", "F 1.236 -0.037 -2.373", "O -1.454 2.157 -0.423", "O -0.097 -2.324 -1.306", "O -2.671 0.043 0.716", "H 1.111 0.716 0.684", "H 3.328 0.422 -1.151", "H 2.232 2.231 -2.414", "H 0.045 -0.472 3.233", "H 1.551 -1.874 2.153", "H -1.524 -0.912 0.957", "H 0.514 -3.078 -1.320", "H -1.603 3.007 0.019", "H -0.483 1.983 -0.335", "H -0.462 -1.873 0.151", "H 0.380 -1.599 -1.753", "H -3.088 0.316 1.548", "H -2.271 0.871 0.328"], "the products' complex": ["O 0.079 1.554 0.057", "Si 0.977 2.907 0.161", "Si 2.684 -1.282 0.298", "O 1.190 -0.789 -0.222", "F 1.560 3.062 1.673", "O -0.603 -2.485 -1.082", "O -2.586 1.064 0.588", "O -2.942 -1.567 -0.075", "H 0.513 0.653 -0.049", "H 0.096 4.065 -0.062", "H 2.163 2.855 -0.716", "H 3.362 -0.064 0.798", "H 3.465 -1.876 -0.815", "H 0.516 -1.454 -0.571", "H -3.689 -1.601 -0.691", "H 2.566 -2.282 1.389", "H -1.638 1.281 0.434", "H -0.661 -2.480 -2.049", "H -2.724 1.205 1.537", "H -2.842 -0.609 0.160", "H -1.487 -2.158 -0.763"], "intermediate 3": ["O 1.320 -0.830 -0.537", "Si 1.978 1.180 -0.240", "Si -0.229 1.934 0.081", "O -1.449 0.828 -0.215", "F 2.621 2.753 0.006", "O -2.053 -0.850 1.876", "O -0.846 -0.882 -2.268", "O 0.428 -1.978 1.713", "H 0.987 -1.271 0.297", "H 2.494 1.002 -1.616", "H 2.719 0.533 0.866", "H -0.438 3.140 -0.772", "H -0.429 2.356 1.493", "H -1.341 0.239 -0.999", "H -2.774 -1.449 1.630", "H -0.483 -1.609 1.846", "H -1.942 -0.244 1.105", "H -0.750 -0.528 -3.166", "H -1.369 -1.695 -2.364", "H 0.617 -0.955 -1.215", "H 0.940 -1.674 2.478"]}, "run_times": ["search by a learned potential (OrbMol-v2) plus a model of solvation, 2 runs (11 to 21 atoms): 238 to 931 s each on 16 vCPUs (AMD EPYC).", "convergence of saddles, with the descents to their ends, by B3LYP-D4 in C-PCM water, in PySCF, 6 runs (21 atoms): 266 to 639 s each on 8 vCPUs (AMD EPYC).", "relaxation of the lowest candidates by B3LYP-D4 in C-PCM water, in PySCF, 6 runs (21 atoms): 37 to 753 s each on 8 vCPUs (AMD EPYC).", "vibrations by B3LYP-D4 in C-PCM water, in PySCF, 8 runs (21 atoms): 291 to 482 s each on 16 vCPUs (AMD EPYC, Intel Xeon).", "def2-TZVPD single points in PySCF, in four functionals in SMD water, and in ωB97M-V also in C-PCM and a vacuum, 16 runs (2 to 21 atoms): 11 to 394 s each on 4 vCPUs (AMD EPYC, Intel Xeon).", "search by a learned potential (OrbMol-v2) plus a model of solvation, 4 runs (2 to 10 atoms): 11 to 201 s each on 4 vCPUs (AMD EPYC, Intel Xeon).", "relaxation of the lowest candidates by B3LYP-D4 in C-PCM water, in PySCF, 5 runs (2 to 11 atoms): 12 to 117 s each on 4 vCPUs (AMD EPYC, Intel Xeon).", "vibrations by B3LYP-D4 in C-PCM water, in PySCF, 5 runs (2 to 11 atoms): 7 to 207 s each on 4 vCPUs (AMD EPYC, Intel Xeon)."]}